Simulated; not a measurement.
{"material": "amorphous Ge₇₃Si₁₁Zn₁₀Ti₆ oxide", "family": "optical oxide films and glasses", "design": {"base": "Ge", "second": "Ti", "second_percent": 6, "third": "Si", "third_percent": 11, "fourth": "Zn", "fourth_percent": 10}, "nominal_atomic_percent": {"Ge": 25.17, "O": 65.52, "Si": 3.79, "Ti": 2.07, "Zn": 3.45}, "method": "The learned potential PET-MAD-S 1.6 cooled 6 melts of about 100 atoms (starting temperature 3200 to 3900 K) at 71 to 85 K/ps, with its pressure corrected to DFT's, to 45% of their starting temperature, and then to 300 K in a few ps. r²SCAN+rVV10 then relaxed each glass's atoms and volume at 0 K. Springs kept the hot anions from pairing. So fast a quench leaves more disorder than a real glass has, and the composition may really crystallise or unmix. VASP then calculated the cells in r²SCAN+rVV10 at one k-point, without spin. A cell counts as relaxed if no force is over 0.15 eV/Å. A learned potential proposes how the ions follow a strain or a field, and directions in which it slides are pinned. That can leave one cell's modulus a fifth too high. The moduli are Voigt's averages, an upper bound. Neighbours are counted within 1.32 times the cation's usual distance to its three nearest anions, and their means are over the cations. The mean bond length averages each kind of bond's median. The formation energy is from the elements' crystals and molecules, whose runs had their own cutoff and k-meshes, with no correction. The electrons' responses are plain r²SCAN's. The spectrum is of independent electrons on a finer mesh, with the empty bands raised by HSE06's shift. Tauc's line is fitted where α is 30,000 to 200,000 per cm, and no gap is given where it ends well below the cells' lowest transitions. The index is at 633 nm, from ε∞ in a finite field, with that spectrum's dispersion.", "check_against_measurements": {"summary": "Against measurements on dense films and bulk glasses of oxides and oxynitrides, this method's mean error, and its root-mean-square error in a change, were: density 1% low and 5% (45 cases); Young's modulus 18% low and 21% (29 cases); index 1% high and 3% (34 cases); dielectric constant κ 3% low and 37% (76 cases); Tauc gap 13% low and 23% (31 cases, and 1 with no value). Over amorphous materials of all sorts, they were 1% high and 2% for 50 bond lengths, and 1% high and 13% for 53 coordination numbers. No formation energy or thermal conductivity was compared.", "properties": {"density": {"bar": "met", "least_change_taken_as_resolved": "12%"}, "Young's modulus": {"bar": "missed, with an error in a change of 21% (23% among films), against a bar of 11% and 64% for predicting no change", "least_change_taken_as_resolved": "26%"}, "refractive index": {"bar": "missed, with an error in a change of 4.1% among films, against a bar of 3.5% and 19% for predicting no change", "least_change_taken_as_resolved": "7%"}, "dielectric constant κ": {"bar": "missed, with an error in a change of 37% (45% among films), against a bar of 15% and 90% for predicting no change", "least_change_taken_as_resolved": "57%"}, "Tauc gap": {"bar": "missed, with an error in a change of 23%, against a bar of 9% and 39% for predicting no change", "least_change_taken_as_resolved": "26%"}, "mean bond length": {"bar": "missed, with an error in a change of 2.7% among films, against a bar of 2% and 22% for predicting no change", "least_change_taken_as_resolved": "4%"}, "mean coordination number": {"bar": "missed, with an error in a change of 13% (15% among films), against a bar of 10% and 69% for predicting no change", "least_change_taken_as_resolved": "17%"}}}, "density_g_per_cm3": {"mean": 3.738, "standard_error": 0.055, "cells": 6}, "youngs_modulus_gpa": {"mean": 51.679, "standard_error": 1.412, "cells": 6}, "refractive_index": {"mean": 1.693, "standard_error": 0.005, "cells": 4}, "static_dielectric_constant": {"mean": 6.98, "standard_error": 0.21, "cells": 4}, "tauc_gap_ev": {"mean": 4.695, "standard_error": 0.09, "cells": 4}, "mean_coordination": {"mean": 4.121, "standard_error": 0.015, "cells": 6}, "mean_bond_length_angstrom": {"mean": 1.769, "standard_error": 0.001, "cells": 6}, "formation_energy_ev_per_atom": {"mean": -1.933, "standard_error": 0.005, "cells": 6}, "reuss_lower_bound_on_youngs_modulus_gpa": 44.672, "neighbours": {"Ge": {"O": {"number": 4.1, "median_distance_angstrom": 1.754}}, "O": {"Ge": {"number": 1.573, "median_distance_angstrom": 1.754}, "Si": {"number": 0.238, "median_distance_angstrom": 1.624}, "Ti": {"number": 0.138, "median_distance_angstrom": 1.826}, "Zn": {"number": 0.223, "median_distance_angstrom": 1.994}}, "Si": {"O": {"number": 4.043, "median_distance_angstrom": 1.624}}, "Ti": {"O": {"number": 4.5, "median_distance_angstrom": 1.826}}, "Zn": {"O": {"number": 4.143, "median_distance_angstrom": 1.994}}}, "spectrum": {"note": "Near and below the gap it includes the defect states that so fast a quench leaves.", "photon_energy_ev": [3.7, 4.2, 4.7, 5.2, 5.7, 6.2, 6.7, 7.2, 7.7], "epsilon_2": [0.0, 0.002, 0.043, 0.184, 0.42, 0.922, 1.329, 1.602, 1.684]}, "notes_on_the_results": {"remarks": ["HSE06's highest filled and lowest empty levels at Γ, which may be a defect's, lie 4.39, 4.00, 4.29, 4.42 eV apart in the cells. It puts the six levels on each side of the gap 1.35 eV further apart, on average, than r²SCAN does.", "Tauc's line is fitted to the cells' mean r²SCAN spectrum of independent electrons, raised by that much, where α is 30,000 to 200,000 cm⁻¹. α first reaches 10,000 cm⁻¹ at 4.90 eV and 100,000 cm⁻¹ at 5.95 eV.", "The cells' own indices are 1.698, 1.704, 1.683, 1.686, and those cells' mean density is 3.758 g/cm³."]}, "run_times": ["melt and quench on the learned potential PET-MAD-S 1.6 (with VASP's single points, to correct its pressure), 6 runs (98 to 101 atoms): 6,044 to 10,186 s each on 4 vCPUs (AMD EPYC).", "r²SCAN+rVV10 relaxation in VASP, 6 runs (98 to 101 atoms): 1,081 to 2,804 s each on 16 vCPUs (AMD EPYC, Intel Xeon).", "r²SCAN response to a field in VASP, 4 runs (98 to 101 atoms): 2,282 to 3,815 s each on 16 vCPUs (AMD EPYC, Intel Xeon).", "r²SCAN response to a field in VASP (again, by damped steps, as the Born charges had missed their sum rule), 2 runs (98 to 99 atoms): 1,958 to 4,912 s each on 16 vCPUs (AMD EPYC, Intel Xeon).", "r²SCAN+rVV10 force constants in VASP, 4 runs (98 to 101 atoms): 957 to 1,705 s each on 16 vCPUs (AMD EPYC, Intel Xeon).", "r²SCAN+rVV10 elastic constants in VASP, 6 runs (98 to 101 atoms): 1,988 to 3,725 s each on 16 vCPUs (AMD EPYC, Intel Xeon).", "HSE06 levels in VASP, 4 runs (98 to 101 atoms): 295 to 462 s each on 16 vCPUs (AMD EPYC).", "r²SCAN optical spectrum in VASP, 4 runs (98 to 101 atoms): 632 to 1,523 s each on 16 vCPUs (AMD EPYC, Intel Xeon)."]}